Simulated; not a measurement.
{"formula": "C3H7NO2S", "space_group": "P2_1/c", "property": "band gap", "method": {"name": "HSE06, without phonons or spin–orbit coupling, but for the values that name the coupling", "program": "dft", "known_error": "In our tests on crystals of molecules or rare-gas atoms, HSE06's gap was 2 to 4.6 eV narrower than our G₀W₀'s and 3.8 narrower than one measured band gap, though 0.3 above one edge of absorption."}, "notes": ["HSE06's band edges were sought on its k-mesh, at points where the ground state's bands lie at or near their edges, and where its own levels pointed to a narrower gap. So a place that symmetry doesn't fix is usually taken from those bands, and is only rough.", "Coordinates of k are in the reciprocal axes of the conventional cell."], "values": {"band_gap_eV": 5.52, "gap_type": "indirect", "valence_top_at": "Γ", "conduction_bottom_at": "near k = (0.25, 0, 0.35)", "least_direct_gap_eV": 5.58, "least_direct_gap_at": "near k = (0.33, 0, 0.33)", "band_gap_with_spin_orbit_eV": 5.52}, "structure": {"cell": {"a": 12.453, "b": 4.635, "c": 9.764, "beta": 107.94}, "sites": [["C", "4e", 0.1413, 0.1336, 0.2268], ["C", "4e", 0.1984, 0.5493, 0.8604], ["C", "4e", 0.3096, 0.0965, 0.4391], ["H", "4e", 0.0399, 0.5951, 0.8848], ["H", "4e", 0.1263, 0.1354, 0.5057], ["H", "4e", 0.1438, 0.729, 0.0251], ["H", "4e", 0.2105, 0.732, 0.3272], ["H", "4e", 0.2936, 0.3126, 0.4724], ["H", "4e", 0.3607, 0.1116, 0.3667], ["H", "4e", 0.4698, 0.4058, 0.147], ["O", "4e", 0.0858, 0.153, 0.745], ["O", "4e", 0.1582, 0.0621, 0.1107], ["N", "4e", 0.1225, 0.5609, 0.9513], ["S", "4e", 0.3876, 0.6038, 0.1008]], "relaxed_in": "r²SCAN+rVV10", "starting_structure": "a measured one from the Crystallography Open Database"}, "ground_state": {"method": "r²SCAN+rVV10", "program": "dft", "energy_above_hull_meV_per_atom": 124, "band_gap_eV": 4.51, "magnetic_order": "none"}, "notes_on_the_results": {"notes": ["Spin–orbit coupling doesn't change the gap in r²SCAN on this structure, and so is taken not to change HSE06's."]}, "run_times": {"this_property": ["HSE06 single point with band energies (56 atoms, 12 k-points, bands at 8 k-points): 49 s on 16 vCPUs (Intel Xeon).", "r²SCAN single point, 2 runs (56 atoms): 5 s (18 k-points) and 22 s (70 k-points) on 16 vCPUs (Intel Xeon).", "r²SCAN single point with band energies, 3 runs (56 atoms, 18 k-points): from 11 s (bands at 30 k-points) to 19 s (bands at 73 k-points) on 16 vCPUs (Intel Xeon), summing to 46 s.", "r²SCAN+SOC single point with band energies (56 atoms, 18 k-points, with a search for the band edges over many further k-points): 30 s on 16 vCPUs (Intel Xeon).", "Together these used 41 vCPU-minutes.", "Of these, the runs added for a study of the band edges with spin–orbit coupling (methods run: r²SCAN, r²SCAN+SOC) used 27 vCPU-minutes.", "A calculation may also rest on runs that weren't added for it."]}}